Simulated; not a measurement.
{"formula": "NbFeSi", "space_group": "P2_1/m", "property": "relaxed structure and formation energy", "method": {"name": "r²SCAN", "program": "dft", "known_error": "On magnetic metals in our tests, it missed measured formation enthalpies by 0.08 eV per atom and volumes by 2% on average. Its competing phases and elements may have used any of our builds. Put on one zero, their energies agreed within 0.13 meV per atom in nine of ten, but about one magnetic run in fifty ended in another state."}, "notes": ["A learned potential took the relaxation's first steps, and DFT finished it. No distortion of lower symmetry was looked for, except any that an order of spins or orbitals brings, so the crystal may be unstable against one.", "The hull is built from a list of measured and predicted phases of these elements, in the same method. Most of those were relaxed by a learned potential and then loosely by DFT, which in a few left the potential's cell as it was.", "In our tests the cohesive energies of 22 transition metals missed by 0.4 eV per atom on average, and a compound carries its elements' errors in proportion.", "The states at the Fermi level are averaged over about 0.1 eV.", "A label such as Nb1 counts that element's sites, in the structure's order.", "The formation energy is relative to bcc Nb, ferromagnetic bcc Fe and diamond Si.", "r²SCAN puts the magnetic metals Cr, Fe and Co too low in energy beside many of their compounds, so one that has been made can seem unstable, most of all where that element is among its competing phases. In our tests, the formation energies of CoSb, Co₂P, Zr₂Co, HfCo₂, FeGe, FeSi and Cr₃Si lay about 0.1 to 0.2 eV per atom above measured ones, but those of Pt's alloys with Cr or Fe (CrPt₃, FePt, FePt₃ and Fe₃Pt) lay about as far below.", "A non-collinear magnetic order, of which none was calculated, may be lower.", "r²SCAN can give a metal moments that are too large, or that the real one lacks, and can choose the wrong order."], "values": {"formation_energy_eV_per_atom": -0.552, "energy_above_hull_meV_per_atom": 13, "cohesive_energy_eV_per_atom": 5.81, "band_gap_eV": 0.0, "states_at_fermi_level_per_eV_per_atom": 0.54, "unenhanced_sommerfeld_coefficient_mJ_per_K2_per_mol_of_atoms": 1.26, "density_g_per_cm3": 7.08, "volume_Å3_per_atom": 13.83, "magnetic_order": "antiferromagnetic", "kind_of_order_is_decided_in_this_method": true, "net_moment_μB_per_formula_unit": 0.0, "dimensions_of_bonding": 3, "is_polar": false, "nearest_neighbours_Å": {"Fe–Si": 2.34, "Nb–Si": 2.6}, "neighbours": {"Nb1": "5 Si (3 at 2.62 and 2 at 2.63 Å), 7 Fe at 2.76 to 2.93 Å and 5 Nb at 3.36 to 3.50 Å", "Nb2": "5 Si (2 at 2.60, 2 at 2.62 and 1 at 2.68 Å), 5 Fe (2 at 2.87, 2 at 2.89 and 1 at 3.10 Å) and 7 Nb at 3.14 to 3.50 Å", "Nb3": "5 Si (3 at 2.62 and 2 at 2.63 Å), 6 Fe at 2.84 to 3.16 Å and 6 Nb at 3.14 to 3.50 Å", "Fe1": "4 Si (2 at 2.36, 1 at 2.39 and 1 at 2.45 Å), 3 Fe (2 at 2.60 and 1 at 2.72 Å) and 5 Nb (2 at 2.83, 2 at 2.84 and 1 at 2.98 Å) [distorted cuboctahedron]", "Fe2": "4 Si (2 at 2.34, 1 at 2.42 and 1 at 2.43 Å), 2 Fe at 2.65 Å and 6 Nb at 2.76 to 3.10 Å", "Fe3": "4 Si (2 at 2.35, 1 at 2.44 and 1 at 2.47 Å), 1 Fe at 2.72 Å and 7 Nb at 2.86 to 3.16 Å", "Si1": "5 Fe (2 at 2.35, 2 at 2.36 and 1 at 2.39 Å) and 4 Nb (2 at 2.62 and 2 at 2.63 Å)", "Si2": "3 Fe (1 at 2.43, 1 at 2.44 and 1 at 2.45 Å) and 6 Nb at 2.62 Å", "Si3": "4 Fe (2 at 2.34, 1 at 2.42 and 1 at 2.47 Å) and 5 Nb (2 at 2.60, 2 at 2.63 and 1 at 2.68 Å)"}, "shortest_distances_of_other_pairs_Å": {"Si–Si": 3.5}, "lowest_mixture_of_other_formulas": [{"formula": "Nb5Fe4Si4", "space_group": "I4/m", "share_of_atoms": 0.736, "formation_energy_eV_per_atom": -0.537, "structure_is_by_analogy": true}, {"formula": "Nb4Fe4Si7", "space_group": "I4/mmm", "share_of_atoms": 0.189, "formation_energy_eV_per_atom": -0.528, "structure_is_from": "the Materials Project"}, {"formula": "Fe3Si", "space_group": "Pm-3n", "share_of_atoms": 0.075, "formation_energy_eV_per_atom": -0.217, "structure_is_from": "our own calculations"}], "energy_above_that_mixture_meV_per_atom": -41}, "structure": {"cell": {"a": 6.433, "b": 3.502, "c": 11.047, "beta": 90.44}, "sites": [["Nb", "2e", 0.0292, 0.25, 0.2136], ["Nb", "2e", 0.5313, 0.25, 0.1169], ["Nb", "2e", 0.6451, 0.25, 0.418], ["Fe", "2e", 0.0084, 0.25, 0.5868], ["Fe", "2e", 0.1342, 0.25, 0.9556], ["Fe", "2e", 0.6384, 0.25, 0.7036], ["Si", "2e", 0.2384, 0.25, 0.4178], ["Si", "2e", 0.2677, 0.25, 0.7501], ["Si", "2e", 0.7632, 0.25, 0.9161]], "relaxed_in": "r²SCAN", "before_relaxation": {"source": "a calculated one from the Alexandria database", "space_group": "P2_1/m", "cell": {"a": 6.307, "b": 3.66, "c": 10.697, "beta": 90.38}, "sites": [["Nb", "2e", 0.015, 0.25, 0.2034], ["Nb", "2e", 0.5191, 0.25, 0.1199], ["Nb", "2e", 0.6538, 0.25, 0.4224], ["Fe", "2e", 0.0033, 0.25, 0.5868], ["Fe", "2e", 0.1433, 0.25, 0.9579], ["Fe", "2e", 0.6467, 0.25, 0.7053], ["Si", "2e", 0.2335, 0.25, 0.4119], ["Si", "2e", 0.2739, 0.25, 0.7501], ["Si", "2e", 0.7748, 0.25, 0.9242]]}}, "notes_on_the_results": {"notes": ["The crystal lies 13 meV per atom above another structure of this formula, one from the Materials Project in space group Pnma. That structure has a formation energy of −0.565 eV per atom and 13.9 Å³ per atom, and is listed with 12 atoms in its primitive cell. On its own mesh of k-points, that structure's gap is zero in r²SCAN.", "The Fe₃Si in the mixture lies 15 meV per atom below a measured form, which is in space group Fm-3m (COD 9015475)."]}, "run_times": {"relaxation_and_ground_state": ["The learned potential PET-OMat, first guess at the structure, which DFT may not use (18 atoms): 10 s on 4 vCPUs (Intel Xeon).", "r²SCAN single point (18 atoms, 40 k-points, spin-polarised): 12 min on 4 vCPUs (Intel Xeon).", "r²SCAN relaxation, 8 runs (spin-polarised): from 28 s (36 atoms, 96 k-points, 5 steps) to 2.2 min (36 atoms, 96 k-points, 6 steps) on 16 vCPUs, summing to 7.9 min.", "r²SCAN single point (18 atoms, 120 k-points, light settings): 29 s on 4 vCPUs (Intel Xeon).", "r²SCAN single point, 61 runs (spin-polarised): from 7 s (18 atoms, 144 k-points, light settings) to 83 s (36 atoms, 168 k-points) on 16 vCPUs, summing to 29 min.", "r²SCAN single point with band energies (36 atoms, 168 k-points, bands at 156 k-points, spin-polarised): 3.4 min on 16 vCPUs (Intel Xeon).", "Together these used 12 vCPU-hours."]}}